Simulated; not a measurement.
{"formula": "TiNi9Ge2", "space_group": "P4/mmm", "property": "orbital make-up of the electronic states", "method": {"name": "r²SCAN, with Löwdin's projections of the states", "program": "our DFT code", "known_error": "In our tests on 61 crystals, our DFT code and VASP agreed within 0.05 eV on a centre and 1 point on a share nine times in ten, but another choice of orbitals often changes a share by 10 to 60% of itself, and typically moves a centre by 0.1 eV, or by 0.3 for an early metal's d and 0.7 for a metal's p."}, "notes": ["Our DFT code projects the states on free atoms' orbitals, made orthogonal by Löwdin's method, and our own script averages over energy, so counts and shares are approximate.", "A shell's centre is the mean energy of the middle 80% of its filled states, over all its element's atoms, and its marks are the means around their 10% and 90% points. Its count includes its share of the bonds, so a formally empty shell has one too.", "Energies are from the Fermi level, and states are counted down to −12 eV, or −17 for Ti 3d, Ge 4s and Ge 4p. A shell may have gaps between its marks, so its centre is a mean and needn't be a level. Weight in a distant band can pull a mark far out, and the centre too.", "Densities of states are of both spins, and are converged to about 5%, except beside narrow peaks and in dips. Those at the Fermi level are averaged over about 0.1 eV, so beside a steep edge they take in its tail.", "The rest of the states lies in shells that aren't named, such as most elements' outer s, or in no orbital, as between the atoms. Most metals' empty p shells aren't projected on, so their neighbours' counts and shares take in part of that weight."], "structure": {"cell": {"a": 3.551, "c": 10.598}, "sites": [["Ti", "1a", 0, 0, 0], ["Ni", "1c", 0.5, 0.5, 0], ["Ni", "2e", 0, 0.5, 0.5], ["Ni", "2h", 0.5, 0.5, 0.3355], ["Ni", "4i", 0, 0.5, 0.1686], ["Ge", "2g", 0, 0, 0.3341]], "relaxed_in": "r²SCAN", "starting_structure": "a calculated one from the Alexandria database"}, "values": {"filled_shells": {"Ti 3d": {"electrons_per_atom": 2.9, "centre_eV": -2.77, "lower_mark_eV": -4.6, "upper_mark_eV": -1.0}, "Ni 3d": {"electrons_per_atom": 8.9, "centre_eV": -2.02, "lower_mark_eV": -3.9, "upper_mark_eV": -0.6}, "Ge 4s": {"electrons_per_atom": 1.5, "centre_eV": -9.85, "lower_mark_eV": -11.7, "upper_mark_eV": -3.5}, "Ge 4p": {"electrons_per_atom": 3.1, "centre_eV": -4.96, "lower_mark_eV": -7.2, "upper_mark_eV": -2.2}}, "states_at_the_fermi_level_per_eV_per_atom": 0.44, "mean_states_per_eV_per_atom_in_ranges_from_the_fermi_level": {"−1.5 to 0 eV": 1.87, "−0.3 to 0 eV": 1.1, "0 to 0.3 eV": 0.2, "0 to 1.5 eV": 0.53}, "shares_at_the_fermi_level_percent": {"Ni 3d": 89, "Ge 4p": 4, "Ti 3d": 2, "Ge 4s": 1, "the rest": 4}, "states_at_the_fermi_level_per_eV_per_atom_of_its_element": {"Ti 3d": 0.096, "Ni 3d": 0.52, "Ge 4s": 0.019, "Ge 4p": 0.11}}, "ground_state": {"method": "r²SCAN", "program": "our DFT code", "energy_above_hull_meV_per_atom": 2, "magnetic_order": "none"}, "notes_on_the_results": {"notes": ["Within 1.5 eV of the Fermi level the density of states, per eV and atom and averaged over about 0.1 eV, is highest (3.29) at −1.20 eV. It stays above half of that from −1.78 to −0.73 eV, which reaches beyond those 1.5 eV. Within 1.5 eV of the Fermi level it is lowest (0.17) at +0.20 eV."]}, "run_times": {"this_property": ["Our DFT code, r²SCAN single point with density of states (12 atoms, 400 k-points, 2,527-point k-mesh for the density of states): 31 s on 16 vCPUs (AMD EPYC)."]}}